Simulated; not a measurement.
{"formula": "Sr2PbMnBr8", "space_group": "P2/m", "property": "magnetic ground state among collinear orders", "method": {"name": "r²SCAN+U+rVV10 (U = 1.7 eV on Mn)", "program": "dft", "known_error": "On oxides and halides with a U in our tests, it told rightly whether a magnet has a net moment or is an antiferromagnet in 158 of 184, missed measured ordered moments by 0.3 μB on average, and gave an order to 10 of 11 that really have none. Its competing phases and elements may have used any of our builds. Put on one zero, their energies agreed within 0.13 meV per atom in nine of ten, but about one magnetic run in fifty ended in another state."}, "notes": ["The moments are spins alone, and a site's is that within a sphere whose radius is about 0.4 of its atom's shortest bond.", "The values with spin–orbit coupling rest on a further run, with no atom moved and the spins started along c. All the others leave it out.", "In our tests on five chlorides and bromides, the gap in r²SCAN with a U was up to 1.5 eV too narrow.", "With spin–orbit coupling a gap in r²SCAN+U+rVV10 is usually too narrow, so it needn't be nearer the real one than the gap without."], "caution": "Some of these results are doubtful; see the notes after them.", "structure": {"cell": {"a": 6.623, "b": 8.839, "c": 6.945, "beta": 89.85}, "sites": [["Sr", "2i", 0, 0.26, 0], ["Pb", "1g", 0.5, 0, 0.5], ["Mn", "1h", 0.5, 0.5, 0.5], ["Br", "2m", 0.252, 0, 0.8587], ["Br", "2n", 0.2692, 0.5, 0.8264], ["Br", "4o", 0.2654, 0.2749, 0.358]], "relaxed_in": "r²SCAN+U+rVV10 (U = 1.7 eV on Mn)", "starting_structure": "a calculated one from the Alexandria database"}, "values": {"magnetic_order": "antiferromagnetic", "kind_of_order_is_decided_in_this_method": true, "net_moment_μB_per_formula_unit": 0.0, "site_moments_μB": {"Mn": [4.59, -4.59]}, "with_spin_orbit": {"sizes_of_spin_moments_μB": {"Mn": 4.58}}, "without_it_on_the_same_k_points": {"sizes_of_spin_moments_μB": {"Mn": 4.59}}, "list_of_orders": [{"order": "the ground state's order (spins opposed in all of the Mn–Mn pairs at 6.62 Å, none at 6.95 Å and all at 8.84 Å)", "energy_meV_per_magnetic_atom": -0.5}, {"order": "spins opposed in none of the Mn–Mn pairs at 6.62 Å, all at 6.95 Å and all at 8.84 Å", "energy_meV_per_magnetic_atom": -0.4}, {"order": "spins opposed in all of the Mn–Mn pairs at 6.62 Å, all at 6.95 Å and all at 8.84 Å", "energy_meV_per_magnetic_atom": -0.3}, {"order": "spins opposed in none of the Mn–Mn pairs at 6.62 Å, none at 6.95 Å and all at 8.84 Å", "energy_meV_per_magnetic_atom": -0.3}, {"order": "parallel spins", "energy_meV_per_magnetic_atom": 0}]}, "ground_state": {"method": "r²SCAN+U+rVV10", "program": "dft", "energy_above_hull_meV_per_atom": 64}, "notes_on_the_results": {"notes": ["By their coarse meshes of k-points, the list's energies can be several meV off.", "The lowest orders that were compared lie within 1 meV per magnetic atom of each other, so in this method the crystal would order only below about 10 K, if at all, unless other pairs of spins couple more strongly.", "Spins are opposed in all of the Mn–Mn pairs at 6.62 Å and in none at 6.95 Å. The spins form alternating (110) layers, 5.3 Å apart. With its spins parallel, the net moment is 5.00 μB per formula unit, which counts the spin outside the spheres too.", "This is the lowest state found from eight collinear starts. The list's distances and energies, per Mn, are from rougher runs with fewer k-points, on the structure relaxed from parallel spins. With the full k-points, and relaxed only where that promised a gain, this state lies 0.5 meV per Mn below parallel spins. Relaxing this order promised next to no gain, so its structure is the one to which the parallel start relaxed. The list leaves out further states, from −0.3 up."]}}